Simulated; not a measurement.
{"formula": "Ba2Lu2O5", "space_group": "Ima2", "property": "infrared spectrum", "method": {"name": "r²SCAN, from the harmonic vibrations at Γ and the Born charges", "program": "dft", "known_error": "In our tests of r²SCAN on 200 measured infrared and Raman lines of 41 crystals, half of the frequencies were within 1.6% and nine in ten within 7%, soft ones worst, but no intensity was compared with a measurement."}, "notes": ["By symmetry, the optical modes are 12A2, seen in Raman spectra alone; and 13A1 + 12B1 + 14B2, seen in both Raman and infrared spectra.", "Only a few kinds of bond are examined in naming a mode's motion, so it may also stretch others.", "The lines are at their harmonic, transverse frequencies. Stability away from Γ wasn't calculated. Intensities are areas, averaged over directions and for a mole of the formula as it's written. A relative one has the largest as 100, and is null where symmetry forbids the line. Brackets give the direction of the field that is absorbed. Only the main shares of the kinetic energy are given.", "The remaining notes are on the crystal's structure and ground state.", "The gap in r²SCAN is typically 20 to 30% too narrow, by our tests."], "caution": "Some of these results are doubtful; see the notes after them.", "structure": {"cell": {"a": 16.55, "b": 6.312, "c": 6.132}, "sites": [["Ba", "8c", 0.1071, 0.0222, 0], ["Lu", "4a", 0, 0, 0.4933], ["Lu", "4b", 0.25, 0.5691, 0.0316], ["O", "4b", 0.25, 0.6412, 0.3651], ["O", "8c", 0.0113, 0.7456, 0.2461], ["O", "8c", 0.1373, 0.0642, 0.4721]], "relaxed_in": "r²SCAN", "starting_structure": "a calculated one from the Open Quantum Materials Database"}, "values": {"infrared_active_lines": 39, "strongest_line_cm-1": 268, "its_intensity_km_per_mol": 1195, "total_intensity_km_per_mol": 6406, "highest_polar_longitudinal_frequency_cm-1": 657, "lines": [{"frequency_cm-1": 71, "symmetry": "A1 (∥ c)", "relative_intensity": 4, "raman_active": true, "kinetic_energy": "Lu 56%, Ba 31%"}, {"frequency_cm-1": 72, "symmetry": "B1 (∥ a)", "relative_intensity": 0, "raman_active": true, "kinetic_energy": "Ba 95%"}, {"frequency_cm-1": 72, "symmetry": "A2", "relative_intensity": null, "raman_active": true, "kinetic_energy": "Ba 83%"}, {"frequency_cm-1": 76, "symmetry": "B2 (∥ b)", "relative_intensity": 0, "raman_active": true, "kinetic_energy": "Ba 85%"}, {"frequency_cm-1": 85, "symmetry": "B2 (∥ b)", "relative_intensity": 0, "raman_active": true, "kinetic_energy": "Lu 52%, Ba 42%"}, {"frequency_cm-1": 88, "symmetry": "A1 (∥ c)", "relative_intensity": 3, "raman_active": true, "kinetic_energy": "Ba 49%, Lu 38%"}, {"frequency_cm-1": 90, "symmetry": "B1 (∥ a)", "relative_intensity": 0, "raman_active": true, "kinetic_energy": "Ba 74%, Lu 26%"}, {"frequency_cm-1": 91, "symmetry": "A2", "relative_intensity": null, "raman_active": true, "kinetic_energy": "Ba 99%"}, {"frequency_cm-1": 105, "symmetry": "B2 (∥ b)", "relative_intensity": 0, "raman_active": true, "kinetic_energy": "Lu 48%, Ba 46%"}, {"frequency_cm-1": 112, "symmetry": "B2 (∥ b)", "relative_intensity": 1, "raman_active": true, "kinetic_energy": "Lu 77%, Ba 21%"}, {"frequency_cm-1": 114, "symmetry": "A1 (∥ c)", "relative_intensity": 15, "raman_active": true, "kinetic_energy": "Lu 49%, Ba 31%, O 19%"}, {"frequency_cm-1": 114, "symmetry": "B1 (∥ a)", "relative_intensity": 0, "raman_active": true, "kinetic_energy": "Lu 56%, Ba 42%"}, {"frequency_cm-1": 121, "symmetry": "A2", "relative_intensity": null, "raman_active": true, "kinetic_energy": "Ba 92%"}, {"frequency_cm-1": 125, "symmetry": "B2 (∥ b)", "relative_intensity": 0, "raman_active": true, "kinetic_energy": "Lu 52%, O 37%"}, {"frequency_cm-1": 134, "symmetry": "A2", "relative_intensity": null, "raman_active": true, "kinetic_energy": "Lu 88%"}, {"frequency_cm-1": 134, "symmetry": "A1 (∥ c)", "relative_intensity": 0, "raman_active": true, "kinetic_energy": "Ba 61%, Lu 28%"}, {"frequency_cm-1": 138, "symmetry": "B2 (∥ b)", "relative_intensity": 9, "raman_active": true, "kinetic_energy": "Ba 47%, Lu 47%"}, {"frequency_cm-1": 139, "symmetry": "B1 (∥ a)", "relative_intensity": 6, "raman_active": true, "kinetic_energy": "Lu 70%, Ba 18%"}, {"frequency_cm-1": 151, "symmetry": "A1 (∥ c)", "relative_intensity": 0, "raman_active": true, "kinetic_energy": "Ba 79%, Lu 18%"}, {"frequency_cm-1": 153, "symmetry": "A2", "relative_intensity": null, "raman_active": true, "kinetic_energy": "Lu 48%, O 48%"}, {"frequency_cm-1": 154, "symmetry": "B1 (∥ a)", "relative_intensity": 0, "raman_active": true, "kinetic_energy": "O 96%"}, {"frequency_cm-1": 185, "symmetry": "B1 (∥ a)", "relative_intensity": 2, "raman_active": true, "kinetic_energy": "O 83%"}, {"frequency_cm-1": 189, "symmetry": "A1 (∥ c)", "relative_intensity": 17, "raman_active": true, "kinetic_energy": "O 72%, Lu 22%"}, {"frequency_cm-1": 192, "symmetry": "B1 (∥ a)", "relative_intensity": 0, "raman_active": true, "kinetic_energy": "Lu 55%, O 23%, Ba 22%"}, {"frequency_cm-1": 196, "symmetry": "B2 (∥ b)", "relative_intensity": 0, "raman_active": true, "kinetic_energy": "O 57%, Lu 36%"}, {"frequency_cm-1": 217, "symmetry": "A2", "relative_intensity": null, "raman_active": true, "kinetic_energy": "O 64%, Lu 29%"}, {"frequency_cm-1": 223, "symmetry": "A1 (∥ c)", "relative_intensity": 56, "raman_active": true, "kinetic_energy": "O 90%"}, {"frequency_cm-1": 229, "symmetry": "B2 (∥ b)", "relative_intensity": 96, "raman_active": true, "kinetic_energy": "O 87%"}, {"frequency_cm-1": 240, "symmetry": "A2", "relative_intensity": null, "raman_active": true, "kinetic_energy": "O 85%"}, {"frequency_cm-1": 248, "symmetry": "A1 (∥ c)", "relative_intensity": 0, "raman_active": true, "kinetic_energy": "O 95%"}, {"frequency_cm-1": 259, "symmetry": "A2", "relative_intensity": null, "raman_active": true, "kinetic_energy": "O 96%"}, {"frequency_cm-1": 261, "symmetry": "B1 (∥ a)", "relative_intensity": 0, "raman_active": true, "kinetic_energy": "O 90%"}, {"frequency_cm-1": 264, "symmetry": "B2 (∥ b)", "relative_intensity": 3, "raman_active": true, "kinetic_energy": "O 98%"}, {"frequency_cm-1": 268, "symmetry": "B1 (∥ a)", "relative_intensity": 100, "raman_active": true, "kinetic_energy": "O 90%"}, {"frequency_cm-1": 296, "symmetry": "B2 (∥ b)", "relative_intensity": 3, "raman_active": true, "kinetic_energy": "O 96%"}, {"frequency_cm-1": 304, "symmetry": "A2", "relative_intensity": null, "raman_active": true, "kinetic_energy": "O 98%"}, {"frequency_cm-1": 315, "symmetry": "A1 (∥ c)", "relative_intensity": 9, "raman_active": true, "kinetic_energy": "O 84%, Lu 15%"}, {"frequency_cm-1": 332, "symmetry": "A1 (∥ c)", "relative_intensity": 2, "raman_active": true, "kinetic_energy": "O 99%"}, {"frequency_cm-1": 345, "symmetry": "B1 (∥ a)", "relative_intensity": 10, "raman_active": true, "kinetic_energy": "O 97%"}, {"frequency_cm-1": 367, "symmetry": "B2 (∥ b)", "relative_intensity": 4, "raman_active": true, "kinetic_energy": "O 90%"}, {"frequency_cm-1": 402, "symmetry": "A2", "relative_intensity": null, "raman_active": true, "kinetic_energy": "O 100%"}, {"frequency_cm-1": 436, "symmetry": "A1 (∥ c)", "relative_intensity": 30, "raman_active": true, "kinetic_energy": "O 98%", "motion": "stretches Lu–O"}, {"frequency_cm-1": 451, "symmetry": "B2 (∥ b)", "relative_intensity": 41, "raman_active": true, "kinetic_energy": "O 98%", "motion": "stretches Lu–O"}, {"frequency_cm-1": 492, "symmetry": "B1 (∥ a)", "relative_intensity": 1, "raman_active": true, "kinetic_energy": "O 100%", "motion": "stretches Lu–O"}, {"frequency_cm-1": 494, "symmetry": "A2", "relative_intensity": null, "raman_active": true, "kinetic_energy": "O 93%", "motion": "stretches Lu–O"}, {"frequency_cm-1": 514, "symmetry": "B1 (∥ a)", "relative_intensity": 60, "raman_active": true, "kinetic_energy": "O 91%", "motion": "stretches Lu–O"}, {"frequency_cm-1": 514, "symmetry": "B2 (∥ b)", "relative_intensity": 23, "raman_active": true, "kinetic_energy": "O 94%", "motion": "stretches Lu–O"}, {"frequency_cm-1": 539, "symmetry": "A1 (∥ c)", "relative_intensity": 33, "raman_active": true, "kinetic_energy": "O 94%", "motion": "stretches Lu–O"}, {"frequency_cm-1": 615, "symmetry": "A1 (∥ c)", "relative_intensity": 0, "raman_active": true, "kinetic_energy": "O 98%", "motion": "stretches Lu–O"}, {"frequency_cm-1": 653, "symmetry": "B2 (∥ b)", "relative_intensity": 2, "raman_active": true, "kinetic_energy": "O 99%", "motion": "stretches Lu–O"}, {"frequency_cm-1": 654, "symmetry": "A2", "relative_intensity": null, "raman_active": true, "kinetic_energy": "O 99%", "motion": "stretches Lu–O"}]}, "ground_state": {"method": "r²SCAN", "program": "dft", "energy_above_hull_meV_per_atom": 36, "magnetic_order": "none"}, "notes_on_the_results": {"notes": ["The second strongest line, at 229 cm⁻¹, is 96% as strong as the strongest, so a small error could make them change places.", "The Born charges, as means over directions and each element's atoms, are 2.64 for Ba, 3.39 for Lu and −2.41 for O. A line's dipole needn't follow from the mean Born charges, since their principal values run from 2.43 to 4.12 for Lu and from −3.39 to −1.68 for O.", "The remaining notes are on the crystal's structure and ground state.", "Another structure of this formula, one built by analogy in space group Pbam, lies 6 meV per atom below the crystal."]}, "run_times": {"this_property": ["r²SCAN DFPT Γ-point phonons, permittivity and Born charges with their ground state (18 atoms, 72 k-points, further k-points of its own for the field's response): 98 s on 16 vCPUs (AMD EPYC)."]}}